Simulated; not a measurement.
{"formula": "AgAu4Zn3", "space_group": "P4/mmm", "property": "electric field gradients and quadrupole couplings", "method": {"name": "r²SCAN", "program": "dft", "known_error": "These runs use's own PAW data, which differ from the ground state's."}, "notes": ["The gradients are for atoms at rest. Vzz is the tensor's principal value of largest size. A coupling is the size of eQVzz/h, for the isotope's tabulated quadrupole moment Q (Stone, IAEA, INDC(NDS)-0833, 2021). A site's number counts its element's sites in the structure's order.", "Spin–orbit coupling is left out, which can move the gradients at and beside Au. In our tests it moved some heavy elements' by next to nothing, and Bi's in Bi₂Se₃ by over half."], "caution": "Some of these results are doubtful; see the notes after them.", "values": {"sites": {"Ag": {"Vzz_1e21_V_per_m2": -1.95, "asymmetry": 0.0}, "Au": {"Vzz_1e21_V_per_m2": 5.99, "asymmetry": 0.82, "Vzz_axis": "along c", "isotope": "197Au", "quadrupole_coupling_size_MHz": 79.2, "highest_NQR_line_MHz": 43.8}, "Zn1": {"Vzz_1e21_V_per_m2": -0.42, "asymmetry": 0.0, "isotope": "67Zn", "quadrupole_coupling_size_MHz": 1.23, "highest_NQR_line_MHz": 0.37}, "Zn2": {"Vzz_1e21_V_per_m2": -0.13, "asymmetry": 0.0, "isotope": "67Zn", "quadrupole_coupling_size_MHz": 0.39, "highest_NQR_line_MHz": 0.117}, "Zn3": {"Vzz_1e21_V_per_m2": null}}}, "structure": {"cell": {"a": 4.267, "c": 7.083}, "sites": [["Ag", "1a", 0, 0, 0], ["Au", "4i", 0, 0.5, 0.2642], ["Zn", "1b", 0, 0, 0.5], ["Zn", "1c", 0.5, 0.5, 0], ["Zn", "1d", 0.5, 0.5, 0.5]], "relaxed_in": "r²SCAN", "starting_structure": "a calculated one from the Alexandria database"}, "ground_state": {"method": "r²SCAN", "program": "dft", "energy_above_hull_meV_per_atom": 18, "magnetic_order": "none"}, "notes_on_the_results": {"notes": ["In 10²¹ V/m², Vzz comes out as +0.04 (asymmetry 0.00) at Zn3. That isn't given as a value, since it changes much with the k-points.", "At Au, a coarser mesh of k-points changes the gradient by 8%.", "By Löwdin's projections in the DFT code, Au's d orbitals hold 9.79 electrons, and dxy + dx²−y² − (dxz + dyz)/2 − dz² is 0.00, with z along the axis of Vzz. These counts move charge from anions to cations, so they compare only between sites with like neighbours, and to about 0.03 electron. A positive imbalance makes Vzz more positive, but uneven p orbitals, which aren't counted, often outweigh it.", "The gradient at Au is less sure than the known error says. Those of linear gold(I) were 11 to 38% too small, and those of square-planar gold(III) up to 1.9 mm/s off, most of all where the measured one is near zero.", "At Ag, Zn1 and Zn2, a coarser mesh of k-points may change the gradient by up to a quarter, or by 0.04 × 10²¹ V/m² where it is small.", "Where the asymmetry is near 1, Vzz's sign and axis say little."]}, "run_times": {"this_property": ["r²SCAN single point with electric field gradients (8 atoms, 3,072 k-points): 49 s on 4 vCPUs (Intel Xeon).", "r²SCAN single point with electric field gradients on a coarser k-mesh as a check (8 atoms, 1,440 k-points): 35 s on 4 vCPUs (Intel Xeon).", "r²SCAN single point (8 atoms, 720 k-points): 32 s on 4 vCPUs (AMD EPYC).", "Together these used 7.7 vCPU-minutes."]}}